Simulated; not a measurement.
{"formula": "C14H17ClN2O3", "space_group": "P-1", "property": "orbital make-up of the electronic states", "method": {"name": "r²SCAN+rVV10, with Löwdin's projections of the states", "program": "our DFT code", "known_error": "In our tests on 61 crystals, our DFT code and VASP agreed within 0.05 eV on a centre and 1 point on a share nine times in ten, but another choice of orbitals often changes a share by 10 to 60% of itself, and typically moves a centre by 0.1 eV, or by 0.3 for an early metal's d and 0.7 for a metal's p."}, "notes": ["Our DFT code projects the states on free atoms' orbitals, made orthogonal by Löwdin's method, and our own script averages over energy, so counts and shares are approximate.", "A shell's centre is the mean energy of the middle 80% of its filled states, over all its element's atoms, and its marks are the means around their 10% and 90% points. Its count includes its share of the bonds, so a formally empty shell has one too.", "Energies are from the valence-band top, and states are counted down to −12 eV. A shell may have gaps between its marks, so its centre is a mean and needn't be a level. Weight in a distant band can pull a mark far out, and the centre too.", "The shares of the highest filled and the lowest empty state are means over any states that are degenerate with them. Those within 0.3 eV can differ, since a flatter band nearby can outweigh that state.", "The rest of the states lies in shells that aren't named, such as most elements' outer s, or in no orbital, as between the atoms.", "The remaining notes are on the crystal's structure and ground state.", "In a crystal of molecules, the gap in r²SCAN+rVV10 was typically 35 to 45% narrower than by G₀W₀ in our tests."], "caution": "Some of these results are doubtful; see the notes after them.", "values": {"filled_shells": {"C 2p": {"electrons_per_atom": 2.7, "centre_eV": -5.11, "lower_mark_eV": -8.9, "upper_mark_eV": -1.7}, "H 1s": {"electrons_per_atom": 0.7, "centre_eV": -5.36, "lower_mark_eV": -9.8, "upper_mark_eV": -2.8}, "O 2p": {"electrons_per_atom": 4.5, "centre_eV": -4.1, "lower_mark_eV": -8.1, "upper_mark_eV": -1.2}, "N 2p": {"electrons_per_atom": 3.1, "centre_eV": -5.59, "lower_mark_eV": -10.3, "upper_mark_eV": -1.0}, "Cl 3p": {"electrons_per_atom": 5.1, "centre_eV": -3.0, "lower_mark_eV": -6.0, "upper_mark_eV": -1.9}}, "shares_within_0.3_eV_of_the_valence_band_top_percent": {"C 2p": 70, "N 2p": 17, "O 2p": 10, "H 1s": 3, "the rest": 1}, "shares_within_0.3_eV_of_the_conduction_band_bottom_percent": {"N 2p": 43, "C 2p": 38, "O 2p": 14, "H 1s": 2, "the rest": 3}, "shares_of_the_highest_filled_state_percent": {"C 2p": 69, "N 2p": 17, "O 2p": 10, "H 1s": 2, "Cl 3p": 1, "the rest": 1}, "shares_of_the_lowest_empty_state_percent": {"N 2p": 43, "C 2p": 38, "O 2p": 13, "H 1s": 3, "the rest": 3}}, "structure": {"cell": {"a": 6.706, "b": 9.093, "c": 11.652, "alpha": 94.34, "beta": 100.9, "gamma": 102.92}, "sites": [["C", "2i", 0.0255, 0.4757, 0.1965], ["C", "2i", 0.073, 0.6113, 0.131], ["C", "2i", 0.1565, 0.7668, 0.5242], ["C", "2i", 0.1897, 0.8765, 0.1727], ["C", "2i", 0.2063, 0.9028, 0.7241], ["C", "2i", 0.2134, 0.9119, 0.6061], ["C", "2i", 0.2589, 0.0096, 0.2636], ["C", "2i", 0.2578, 0.0307, 0.8068], ["C", "2i", 0.2771, 0.0587, 0.5734], ["C", "2i", 0.3294, 0.1632, 0.235], ["C", "2i", 0.3371, 0.1848, 0.1082], ["C", "2i", 0.3195, 0.1738, 0.7724], ["C", "2i", 0.3307, 0.1906, 0.656], ["C", "2i", 0.4001, 0.3465, 0.6211], ["H", "2i", 0.0355, 0.6266, 0.8672], ["H", "2i", 0.0663, 0.376, 0.9297], ["H", "2i", 0.0318, 0.7654, 0.4488], ["H", "2i", 0.0938, 0.5143, 0.7532], ["H", "2i", 0.1107, 0.6709, 0.5725], ["H", "2i", 0.1658, 0.4627, 0.2555], ["H", "2i", 0.1939, 0.6053, 0.0809], ["H", "2i", 0.1588, 0.791, 0.7511], ["H", "2i", 0.179, 0.1559, 0.0536], ["H", "2i", 0.2465, 0.0167, 0.897], ["H", "2i", 0.2873, 0.7512, 0.4857], ["H", "2i", 0.2888, 0.3701, 0.5473], ["H", "2i", 0.3411, 0.1944, 0.4386], ["H", "2i", 0.3604, 0.2747, 0.8363], ["H", "2i", 0.4264, 0.1123, 0.0737], ["H", "2i", 0.4205, 0.4336, 0.6946], ["H", "2i", 0.4493, 0.6376, 0.4055], ["O", "2i", 0.1483, 0.7448, 0.2174], ["O", "2i", 0.168, 0.8841, 0.0669], ["O", "2i", 0.382, 0.2736, 0.3123], ["N", "2i", 0.2467, 0.9779, 0.3717], ["N", "2i", 0.2934, 0.0852, 0.4584], ["Cl", "2i", 0.4573, 0.376, 0.0924]], "relaxed_in": "r²SCAN+rVV10", "starting_structure": "a measured one from the Crystallography Open Database"}, "ground_state": {"method": "r²SCAN+rVV10", "program": "our DFT code", "energy_above_hull_meV_per_atom": 240, "magnetic_order": "none"}, "notes_on_the_results": {"notes": ["What a shell has below the lowest energy that is counted, as in the 2s bands of N, O and F, is left out, so its count can be short. That limit may run through a band here, so the marks and centres of N 2p may depend on it.", "The remaining notes are on the crystal's structure and ground state.", "Its volume ends 8% smaller than in the measured structure from which it began. The calculation leaves out thermal and zero-point expansion."]}, "run_times": {"this_property": ["Our DFT code, r²SCAN+rVV10 single point with density of states (74 atoms, 36 k-points, 315-point k-mesh for the density of states): 4.5 min on 16 vCPUs (Intel Xeon)."]}}